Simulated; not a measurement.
{"formula": "Ca2PdNbO6", "space_group": "P2_1/m", "property": "magnetic ground state among collinear orders", "method": {"name": "r²SCAN", "program": "dft", "known_error": "On insulators without a U in our tests, it told rightly whether a magnet has a net moment or is an antiferromagnet in 124 of 135, missed measured ordered moments by 0.4 μB on average, and gave an order to 9 of 22 that really have none. Its competing phases and elements may have used any of our builds. Put on one zero, their energies agreed within 0.13 meV per atom in nine of ten, but about one magnetic run in fifty ended in another state."}, "notes": ["The moments are spins alone, and a site's is that within a sphere whose radius is about 0.4 of its atom's shortest bond.", "A label such as O3 counts that element's sites, in the structure's order."], "caution": "Some of these results are doubtful; see the notes after them.", "structure": {"cell": {"a": 5.492, "b": 7.67, "c": 5.752, "beta": 93.1}, "sites": [["Ca", "2e", 0.0049, 0.25, 0.4283], ["Ca", "2e", 0.4727, 0.25, 0.9445], ["Pd", "2a", 0, 0, 0], ["Nb", "2d", 0.5, 0, 0.5], ["O", "2e", 0.6001, 0.25, 0.5348], ["O", "2e", 0.883, 0.25, 0.0388], ["O", "4f", 0.2155, 0.0501, 0.6794], ["O", "4f", 0.3079, 0.0526, 0.2059]], "relaxed_in": "r²SCAN", "starting_structure": "a calculated one from the Open Quantum Materials Database"}, "values": {"magnetic_order": "antiferromagnetic", "kind_of_order_is_decided_in_this_method": true, "net_moment_μB_per_formula_unit": 0.0, "site_moments_μB": {"Pd": [0.53, -0.53], "O3": [0.09, -0.09]}, "list_of_orders": [{"order": "the ground state's order (spins opposed in none of the Pd–Pd pairs at 3.84 Å, all at 5.49 Å and none at 5.75 Å)", "energy_meV_per_magnetic_atom": -39}, {"order": "spins opposed in all of the Pd–Pd pairs at 3.84 Å, all at 5.49 Å and none at 5.75 Å", "energy_meV_per_magnetic_atom": -38}, {"order": "spins opposed in none of the Pd–Pd pairs at 3.84 Å, none at 5.49 Å and all at 5.75 Å", "energy_meV_per_magnetic_atom": -38}, {"order": "spins opposed in all of the Pd–Pd pairs at 3.84 Å, none at 5.49 Å and all at 5.75 Å", "energy_meV_per_magnetic_atom": -36}, {"order": "parallel spins", "energy_meV_per_magnetic_atom": 0}]}, "ground_state": {"method": "r²SCAN", "program": "dft", "energy_above_hull_meV_per_atom": 63}, "notes_on_the_results": {"notes": ["By their coarse meshes of k-points, the list's energies can be several meV off.", "Spins are parallel out to 3.83 Å, and opposed in all of the Pd–Pd pairs at 5.49 Å and in none at 5.75 Å. The spins form alternating (100) layers, 5.5 Å apart. The pairs that O bridges at over 140° are Pd–O–Pd at 3.83 Å (140°), all parallel.", "This is the lowest state found from 13 collinear starts. The list's distances and energies, per Pd, are from rougher runs with fewer k-points, on the structure relaxed from parallel spins. With the two compared states relaxed and with the full k-points, this state lies 39 meV per Pd below parallel spins. The list leaves out further states, from −7.2 up. In the list, the state at 0 is a metal.", "Without a U, the gap in r²SCAN of a compound with moments on an open d shell can be several times too narrow."]}}